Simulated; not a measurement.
{"step": "Mo(C2H5)F2* → Mo(C2H5)F* + F*", "face": "Mo(110)", "about": "Part of a network of reactions for the thermal atomic layer deposition of Mo on itself. The slab was cut from the crystal at rev-vdW-DF2's lattice (a = 3.149 Å), and is 6.7 Å thick, with its lowest 50% of atoms held. In rev-vdW-DF2's tests of this slab with Cl, CO and an adatom, a finer k-mesh than the energies' moved an energy of adsorption by up to 0.03 eV (1.5%), a wider cell (where the site was the same) by 0.02 eV (0.8%), and more held layers by 0.02 eV (0.9%), where the percentages are of those energies' mean size. ", "method": "Plane-wave PAW DFT in our DFT code. rev-vdW-DF2 made the structures and vibrations, from starts that learned potentials proposed, and r²SCAN+rVV10, optB88-vdW and RPBE are single points on those structures. optB88-vdW is close kin to rev-vdW-DF2, so their agreement shows little, and RPBE has no dispersion, so it binds large fragments too weakly. A star marks what is adsorbed. Each fragment is alone in its cell on a clean face, where a film that grows is crowded and rough. Energies are electronic, with no zero-point energy unless they say so. The slab is Mo64, with its lowest 32 atoms held, in a cell of 1.12 nm² by 25 Å, with a dipole correction. Its k-mesh is 2×2 shifted for structures and 3×3 for energies, which are extrapolated from a Gaussian smearing of 0.2 eV. Each energy had a search for lower electronic states. rev-vdW-DF2's also tested for a magnet, and the other methods have spin only where it found one. Wavenumbers are with the slab held still, so by the reduced mass the stretch of a bond to one of its atoms is too low, by up to about half where that atom is much the lighter. Reactants and products are each at their lowest found, and apart, from runs that aren't among those timed here. Atoms count as bonded within 1.22 times the sum of their covalent radii plus 0.1 Å, and hollows of different stacking aren't told apart.", "search": "The learned potential PET-MAD began 18 scans and 40 guesses with the bonds half made, and refined the lowest, which it also tried at 24 other places. Another learned potential climbed from 32 copies of the lowest tops. DFT tried 4 of the lowest paths, and a lower one may exist. Moves between sites and conformers are taken to be faster than the step. One calculator jumped between all these structures, which is the likely cause of any warning on its trajectory's energy.", "known_errors": ["Against 15 barriers of small molecules on Ru, Rh, Ir and NiAl, derived from measurements (three are those of functionals that match molecular beams, one of them RPBE), the mean absolute error was 0.41 eV (46% of the mean size) in rev-vdW-DF2, 0.50 (55%) in r²SCAN+rVV10, 0.35 (39%) in optB88-vdW and 0.16 (18%) in RPBE. On average rev-vdW-DF2 put the 7 from the gas 0.56 eV (77%) too low, the 5 splittings on the surface 0.29 eV (31%) too low and the 3 recombinations 0.28 eV (22%) too high. In rev-vdW-DF2, 29 differences between them of over 0.2 eV (0.87 on average) were 58% off, and 86% had the right sign. So rev-vdW-DF2 missed our pass mark (0.2 eV and 25%, with differences under 50% off and 85% right in sign). RPBE met it. Trends between faces are barely tested. No measured case had a halogen, a precursor or a large ligand, or was on Mo or a silicide.", "In all 26 whole reactions that were checked against tabulated enthalpies (of metal halides, carbonyls and RuO₄), all four methods put the way from the gaseous precursor to the film too far uphill, by a mean 1.6 to 1.9 eV a molecule (47% to 57% of the mean size). Their spread doesn't show this error, and how it's shared among the steps is unknown.", "A random 162 steps were searched again on PET-MAD alone, about three times as hard and from another seed. In rev-vdW-DF2 its top was over 0.1 eV lower (about 14% of a typical barrier) in 24, and that much higher in 11. Only 10 of the lower ones were converged saddles that lead to the products, and those were at most 0.5 eV lower.", "As a test of the program alone, VASP made r²SCAN+rVV10 single points on the same structures for 1099 steps of smaller fragments without spin. Its barriers differed from our DFT code's by a mean 0.004 eV (0.6% of their mean size), and by at most 0.03."], "outcome": "The top is a saddle that was converged on DFT's forces, with a negative curvature along its mode. DFT relaxations from its two sides gave the structures before and after it. Those could stop at 0.05 eV/Å, so either may be a shelf and no true minimum.", "top_above_the_reactants_eV": {"rev-vdW-DF2": 0.45, "r²SCAN+rVV10": 0.44, "optB88-vdW": 0.44, "RPBE": 0.53, "range": "0.09 eV, 19% of their mean size (0.01 eV without RPBE)"}, "reaction_energy_eV": {"rev-vdW-DF2": -0.41, "r²SCAN+rVV10": -0.49, "optB88-vdW": -0.43, "RPBE": -0.25, "range": "0.24 eV, 61% of their mean size (0.08 eV without RPBE)", "signs": "agree"}, "rates": {"about": "By transition-state theory, at kT/h over the highest in free energy of the top and the two sides, with no tunnelling, diffusion or count of equivalent paths. Where two fragments meet, a constant is per site, and is to be multiplied by both coverages. The adsorbate's atoms vibrate harmonically on a rigid slab, with imaginary modes and those under 50 cm⁻¹ raised to that, which understates the entropy of what is loosely bound.", "°C": [200, 300, 400], "forward": {"rev-vdW-DF2_zero_point_change_to_the_top_eV": -0.03, "rev-vdW-DF2_prefactor_over_the_top_at_300_°C_per_s": "7.4e+12", "log10_rate_constant_per_s": {"rev-vdW-DF2": [8.4, 9.2, 9.8], "r²SCAN+rVV10": [8.5, 9.3, 9.8], "optB88-vdW": [8.5, 9.3, 9.9], "RPBE": [7.6, 8.5, 9.2], "range": [0.9, 0.8, 0.7], "range_without_RPBE": [0.1, 0.1, 0.1]}}, "backward": {"rev-vdW-DF2_zero_point_change_to_the_top_eV": -0.01, "rev-vdW-DF2_prefactor_over_the_top_at_300_°C_per_s": "8.1e+12", "log10_rate_constant_per_s": {"rev-vdW-DF2": [3.8, 5.4, 6.5], "r²SCAN+rVV10": [3.0, 4.8, 6.0], "optB88-vdW": [3.8, 5.4, 6.5], "RPBE": [4.7, 6.2, 7.2], "range": [1.7, 1.4, 1.2], "range_without_RPBE": [0.8, 0.6, 0.5]}}}, "in_rev-vdW-DF2": {"apart": {"Mo(C2H5)F2*": "Mo to 4 Mo; C to 1 Mo; H to 1 Mo; F to 1 Mo", "Mo(C2H5)F*": "Mo to 4 Mo; C to 1 Mo; H to 1 Mo; F to 1 Mo", "F*": "F to 3 Mo"}, "along_the_path": {"before": {"eV_against_the_top_on_the_structures_mesh": 0.0, "parting_Mo1–F9_Å": 2.44, "bonded": "Mo to 4 Mo; C to 1 Mo; H to 1 Mo; F to 2 Mo"}, "top": {"eV_against_the_top_on_the_structures_mesh": 0.0, "parting_Mo1–F9_Å": 2.58, "bonded": "Mo to 4 Mo; C to 1 Mo; H to 1 Mo; F to 2 Mo"}, "after": {"eV_against_the_top_on_the_structures_mesh": -0.31, "parting_Mo1–F9_Å": 4.49, "bonded": "Mo to 4 Mo; C to 1 Mo; H to 1 Mo; F to 3 Mo"}}, "at_the_top": {"bonds_to_the_slab_Å": {"Mo1–Mo(s)": [2.51, 2.54, 2.66, 3.31], "C2–Mo(s)": [2.42], "H3–Mo(s)": [2.06], "F9–Mo(s)": [2.13, 2.25]}, "own_bonds_Å": {"Mo1–C2": 2.15, "C2–H3": 1.15, "C2–C5": 1.53, "Mo1–F10": 1.91}, "bader_charge_e": -0.89, "bader_charges_e": {"Mo1": 0.88, "C2": -0.4, "C5": 0.02, "F9": -0.73, "F10": -0.65}, "work_function_eV": {"clean": 4.84, "with_it": 5.01}, "d_band_centre_of_the_bonded_atoms_when_clean_eV": -0.21, "largest_move_of_a_slab_atom_Å": 0.14, "wavenumbers_cm-1": "18 51 62 89 124 133 146 161 195 207 246 322 358 443 549 593 865 946 975 1139 1187 1324 1349 1387 1426 2324 2827 2889 2942 3003", "structure_Å": "Mo1 0.00 0.00 1.98; C2 1.54 1.39 2.55; H3 2.44 1.71 1.90; H4 2.05 0.70 3.25; C5 1.02 2.64 3.26; H6 0.64 3.39 2.54; H7 1.82 3.12 3.85; H8 0.19 2.39 3.94; F9 -1.79 -1.83 1.66; F10 -0.78 -0.01 3.72; Mo(s) -0.32 -1.50 -0.01; Mo(s) -1.22 1.19 0.09; Mo(s) 2.31 -1.39 0.07; Mo(s) 1.52 1.16 0.13; Mo(s) -3.13 -1.35 0.07"}}, "doubts": ["Some of these results are doubtful; see the notes after them."], "notes_on_the_results": {"doubts": ["On a rigid slab the saddle has no imaginary mode, so its lowest one is left out of the rates."]}, "run_times": ["a search for a fragment's poses with the learned potential PET-MAD (74 atoms): 726 s on 16 vCPUs (Intel Xeon).", "a search for a step's saddles with the learned potential PET-MAD (74 atoms): 1,120 s on 16 vCPUs (Intel Xeon).", "rev-vdW-DF2 search for a saddle and its ends in our DFT code, with the learned potential PET-MAD choosing the steps, 2 runs (74 atoms): 1,504 to 2,033 s each on 16 vCPUs (Intel Xeon).", "rev-vdW-DF2 relaxation of a slab in our DFT code (64 atoms): 29 s on 16 vCPUs (AMD EPYC).", "rev-vdW-DF2 single point on a slab in our DFT code, with a search for lower electronic states, 3 runs (64 to 74 atoms): 20 to 306 s each on 16 vCPUs (AMD EPYC).", "r²SCAN+rVV10 single point on a slab in our DFT code, with a search for lower electronic states, 2 runs (64 to 74 atoms): 166 to 218 s each on 16 vCPUs (AMD EPYC, Intel Xeon).", "optB88-vdW single point on a slab in our DFT code, with a search for lower electronic states, 2 runs (64 to 74 atoms): 41 to 236 s each on 16 vCPUs (AMD EPYC, Intel Xeon).", "RPBE single point on a slab in our DFT code, with a search for lower electronic states, 2 runs (64 to 74 atoms): 45 to 53 s each on 16 vCPUs (AMD EPYC).", "searches for saddles and their ends with a learned potential, and not DFT (74 atoms): 21 s on one shared H100.", "rev-vdW-DF2 force constants of an adsorbate by finite differences in our DFT code, 2 runs (74 atoms): 437 to 1,009 s each on 16 vCPUs (AMD EPYC, Intel Xeon)."]}